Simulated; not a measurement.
{"formula": "YbNiB4", "space_group": "Pbam", "property": "orbital make-up of the electronic states", "method": {"name": "r²SCAN, with Löwdin's projections of the states", "program": "our DFT code", "known_error": "In our tests on 61 crystals, our DFT code and VASP agreed within 0.05 eV on a centre and 1 point on a share nine times in ten, but another choice of orbitals often changes a share by 10 to 60% of itself, and typically moves a centre by 0.1 eV, or by 0.3 for an early metal's d and 0.7 for a metal's p."}, "notes": ["Our DFT code projects the states on free atoms' orbitals, made orthogonal by Löwdin's method, and our own script averages over energy, so counts and shares are approximate.", "A shell's centre is the mean energy of the middle 80% of its filled states, over all its element's atoms, and its marks are the means around their 10% and 90% points. Its count includes its share of the bonds, so a formally empty shell has one too.", "Energies are from the Fermi level, and states are counted down to −12 eV, or −17 for Yb 5d and B 2p. A shell may have gaps between its marks, so its centre is a mean and needn't be a level. Weight in a distant band can pull a mark far out, and the centre too.", "Densities of states are of both spins, and are converged to about 5%, except beside narrow peaks and in dips. Those at the Fermi level are averaged over about 0.1 eV, so beside a steep edge they take in its tail.", "The rest of the states lies in shells that aren't named, such as most elements' outer s, or in no orbital, as between the atoms. Most metals' empty p shells aren't projected on, so their neighbours' counts and shares take in part of that weight.", "The d shell of Yb is wide enough to take in part of the neighbours' states, so its weight in the filled states and at the Fermi level can be too high.", "These states are calculated without spin–orbit coupling, which would split Yb 4f.", "The remaining notes are on the crystal's structure and ground state.", "A real form can lie above another if it is made at high pressure or temperature. DFT can also misrank two forms, as r²SCAN puts rutile above anatase, and hcp Co above bcc.", "r²SCAN binds trivalent Yb too weakly, by about 0.6 eV for each Yb atom beyond its usual error, and divalent YbCl₂ by 0.4, in our tests against measurement. It also puts Yb's filled 4f levels too high, which narrows the gap of a compound of divalent Yb or closes it."], "caution": "The crystal's structure or ground state is in some doubt; see the notes after the results.", "structure": {"cell": {"a": 5.875, "b": 11.383, "c": 3.338}, "sites": [["Yb", "4g", 0.1279, 0.1502, 0], ["Ni", "4g", 0.1337, 0.4123, 0], ["B", "4h", 0.0225, 0.6914, 0.5], ["B", "4h", 0.113, 0.5472, 0.5], ["B", "4h", 0.1377, 0.9675, 0.5], ["B", "4h", 0.2161, 0.8155, 0.5]], "relaxed_in": "r²SCAN", "starting_structure": "a measured one from the Crystallography Open Database"}, "values": {"filled_shells": {"Yb 5d": {"electrons_per_atom": 2.0, "centre_eV": -5.28, "lower_mark_eV": -11.2, "upper_mark_eV": -1.2}, "Yb 4f": {"electrons_per_atom": 13.5, "centre_eV": -0.84, "lower_mark_eV": -1.4, "upper_mark_eV": -0.4}, "Ni 3d": {"electrons_per_atom": 8.6, "centre_eV": -2.91, "lower_mark_eV": -4.9, "upper_mark_eV": -1.1}, "B 2p": {"electrons_per_atom": 2.5, "centre_eV": -4.59, "lower_mark_eV": -9.5, "upper_mark_eV": -1.5}}, "states_at_the_fermi_level_per_eV_per_atom": 0.34, "mean_states_per_eV_per_atom_in_ranges_from_the_fermi_level": {"−1.5 to 0 eV": 1.65, "−0.3 to 0 eV": 0.48, "0 to 0.3 eV": 0.41, "0 to 1.5 eV": 0.31}, "shares_at_the_fermi_level_percent": {"Yb 4f": 45, "B 2p": 23, "Ni 3d": 21, "Yb 5d": 7, "the rest": 3}, "states_at_the_fermi_level_per_eV_per_atom_of_its_element": {"Yb 5d": 0.15, "Yb 4f": 0.91, "Ni 3d": 0.43, "B 2p": 0.12}}, "ground_state": {"method": "r²SCAN", "program": "our DFT code", "energy_above_hull_meV_per_atom": 30, "magnetic_order": "antiferromagnetic"}, "notes_on_the_results": {"notes": ["Within 1.5 eV of the Fermi level the density of states, per eV and atom and averaged over about 0.1 eV, is highest (4.95) at −0.95 eV. It stays above half of that from −1.08 to −0.78 eV. Within 1.5 eV of the Fermi level it is lowest (0.14) at the upper end of that range.", "The remaining notes are on the crystal's structure and ground state.", "The crystal lies 30 meV per atom above another structure of this formula, one built by analogy with a form of ErNiB₄, in space group I4/mmm.", "Only some starts reach its moments, and DFT often gives such a metal moments that the real one lacks, so this one's may not be real.", "Spin–orbit coupling takes the ground state's density of states at the Fermi level from 0.34 to 0.54 per eV per atom. So large a change may come from a sharp peak, and is then unreliable.", "Spin–orbit coupling takes the ground state's largest spin moment from 0.38 to 0.17 μB."]}, "run_times": {"this_property": ["Our DFT code, r²SCAN single point with density of states (48 atoms, 108 k-points, 660-point k-mesh for the density of states, spin-polarised): 12 min on 16 vCPUs (AMD EPYC)."]}}